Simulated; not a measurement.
{"film": "amorphous Ga–Zn oxide (Ga:Zn = 1:2)", "defect": "two H in an oxygen vacancy", "series": "Pairs of H in oxygen vacancies in amorphous Ga–Zn oxide (Ga:Zn = 1:2), from site to site", "method": "Plane-wave PAW DFT in our DFT code, at the one k-point (¼, ¼, ¼) and at the film's own fixed lattice. r²SCAN found the structures, with the middle of a smooth cutoff at 330 eV in the searches and then at 540 eV. HSE06, DD-PBE0 and HISS are single points at those structures, at 510 eV. DD-PBE0 has 1/ε∞ = 0.302 of exact exchange, by the film's calculated ε∞, and HISS is a double range-separated hybrid. An even number of electrons was relaxed without spin, and then tested for a lower magnetic state in r²SCAN, but in the hybrids only at saddles with a narrow gap. \"HSE06, relaxed\" is no single point, but has each structure converged again in HSE06. At each charge DFT relaxed starting structures about the site, and for a full shell that stayed there a learned potential proposed more. The lowest form at the site was taken, which needn't be the lowest in the cell. Where hops were searched, it then settled, step by step, into any lower minimum that it reaches with its electrons kept, either over less than 0.2 eV or, if that minimum is no hop away, by a way no higher than its lowest hop. Values are for the settled form unless they say otherwise. At charge 0 only forms with both H on metals were searched, and others may lie lower. At +2, which was searched less widely, the pair is H₂, or one H on metal with a hydroxyl near it. A formation energy has the Fermi level at the conduction edge, counts O from ½O₂ and H from ½H₂ at rest, and has Kumagai and Oba's correction for a charge's images. A level (q/q′) is the Fermi level at which those charges tie. Levels are counted from the same method's conduction edge in the perfect cell, with its atoms at rest, so a negative one is in the gap and a positive one in the band. That edge is at Γ, from a 2×2×2 mesh. Electrons that spread over more than a quarter of the atoms are the band's, and give no value. Atoms' shares and charges, lengths and harmonic wavenumbers are r²SCAN's. A free energy adds the ideal gas and three modes for each atom that comes or goes, and no other change in the film's vibrations or edges. To see whether the glass itself had relaxed, each full shell's form was undone, with any missing O put back in the best of up to 25 holes. A form one hop away wasn't, and may include such a gain. It's the end of one of the lowest few hops, and others may end lower. In, Ga and Zn count as bonded to O within 2.65, 2.35 and 2.5 Å, and to H within 2.45, 2.2 and 2.25. A bond to O is broken or made if it passes that by 0.15 Å on both sides. Coordinates are in Å from the O, the vacant site, the H or the middle of two H.", "film's_making": "The film is modelled by 7 cubic, periodic and stoichiometric cells of 156 atoms, with no surface and no hydrogen of their own. A learned potential cooled each from a melt, at 30 K/ps from 1,900 to 700 K, at no pressure. Most compositions were cooled more slowly, but those like this one then tend to crystallise. 1 more of this film's cells was dropped for beginning to crystallise. r²SCAN relaxed the cells to zero pressure, though a cube keeps a shear stress of about 1 GPa, and aged them: it put a vacancy (neutral, and +2) or a proton at each O, or a hydride beside each metal atom, relaxed, undid that and relaxed again, and kept any form that was over 0.04 eV lower with no O–O or metal–metal bond. A wider search can still find lower ones. A sputtered or ALD film isn't made so, and its structure may differ.", "known_errors": "At 34 sites r²SCAN's search was repeated with twice the effort and another seed. Of their 60 forms, 49 kept their energy within 0.05 eV. Seven came out lower, by up to 0.4 eV (about 30% of r²SCAN's gap), and four higher, by up to 0.75. Forms in five compositions were relaxed again in cells eight times as large, in r²SCAN at the lower cutoff and with no new search. Some bare vacancies then gave their electrons to the band, and fell by 0.4 to 1.5 eV (30% of r²SCAN's gap or more), so the small cell can hold forms that a film wouldn't. They were all three neutral ones whose filled level lay within 0.3 eV of the conduction edge, three of 13 from there to 0.7, and seven of nine at +1 within 0.6, but none of 13 deeper forms. With electrons kept at the defect, 39 levels moved by 0.05 eV (root mean square; 4% of that gap), and 81 formation energies by 0.06, but 20 others, in which more than five atoms move over 0.5 Å, by 0.18 (15%). At the same structures, 16 r²SCAN levels differed in VASP by 0.04 eV, and 40 formation energies by 0.07 (root mean squares; 3 and 5% of the gap). From each method's conduction edge, 29 levels lay on average 0.57 eV higher in r²SCAN than in the RPA with G₀W₀'s edge, and 0.40 higher in HSE06 (19 and 14% of G₀W₀'s gap). DD-PBE0's and HISS's differed from the RPA's by 2 and 5% of it (root mean squares), though their gaps are 17% wider.", "lab_check": "We found no measured thermodynamic level or formation energy of this defect in an amorphous film, so those and their trends with composition are unchecked. HSE06's gap of amorphous InGaZnO₄ is 21% under measured ones, and DD-PBE0's and HISS's are 8 to 9% over.", "cell": {"atoms": "Ga24 Zn48 O84", "side_Å": 12.62, "film's_density_g/cm³": 5.14}, "site": "cell 7, site 107 (GaZn3), an O that was chosen at random, apart from its cell's others", "that_O_in_the_perfect_film": {"its_metals_(and_how_many_O_each_has)": "Ga at 1.85 Å (4 O), Zn at 2.01 Å (4 O), Zn at 2.01 Å (4 O), Zn at 2.10 Å (4 O)", "Bader_charge_e": -1.31, "electron's_potential_energy_over_the_mean_at_O_eV": -0.3, "atoms_within_3.5_Å_xyz": "O 0.00 0.00 0.00; Ga -1.57 0.30 0.94; Zn 1.66 0.98 0.55; Zn 0.92 -1.73 0.47; Zn -0.96 0.45 -1.81; O -2.63 0.52 -0.60; O 2.71 -0.84 0.63; O 1.39 0.96 2.48; O -1.51 1.99 1.73; O 0.40 -2.93 -0.84; O -2.28 -1.25 1.67; O -0.44 -0.98 -3.04; O 1.71 2.74 -0.22; O -0.03 1.76 -2.79; O 0.63 -2.45 2.26; Ga -0.71 -2.57 -2.24"}, "cell's_gap_eV": {"r²SCAN": 1.58, "HSE06": 2.79, "DD-PBE0": 4.0, "HISS": 3.7, "HSE06, relaxed": 2.82}, "calculated_static_permittivity_in_the_correction": 10.6, "charges": [{"charge": "+2", "starting_structures": "31, of which 2 went to another place or bonding", "hydrogen_is": "one H on metal and a hydroxyl", "hydrogen": [{"nearest_O_Å": 2.822, "its_metals": "Ga at 1.65 Å (3 O), Zn at 1.95 Å (3 O)", "other_H_Å": 3.618, "Bader_charge_e": -0.47}, {"nearest_O_Å": 0.971, "next_O_Å": 2.42, "between_those_O_Å": 2.67, "nearest_O's_metals": "Zn at 1.94 Å (4 O), Zn at 2.04 Å (4 O), Zn at 2.14 Å (4 O)", "other_H_Å": 3.618, "Bader_charge_e": 0.6}], "from_the_chosen_site_Å": 1.49, "film's_change": {"furthest_move": "Zn by 0.84 Å", "move_over_0.5_Å": "1 Zn", "bonds_made": "1 Zn–O"}, "atoms_within_3.5_Å_xyz": "H -0.39 -0.67 1.63; H 0.39 0.67 -1.63; O -0.38 1.21 -1.43; Zn -2.03 -0.07 -0.98; O -0.86 -1.40 -1.73; Zn 1.58 0.48 2.01; Zn 0.14 2.65 -0.23; O 1.37 2.12 1.09; Ga -1.88 -0.28 2.22; Zn 0.61 -2.33 1.86; O -2.97 0.03 0.71; O 2.34 -1.36 1.97; Ga -1.11 -3.02 -0.94; O 0.02 -3.34 0.46", "H's_wavenumbers_cm⁻¹": [3650, 1560, 989, 756, 699, 684], "formation_energy_eV": {"r²SCAN": 3.45, "HSE06": 3.92, "DD-PBE0": 4.98, "HISS": 4.89, "HSE06, relaxed": 3.96}, "of_which_the_images'_correction_in_r²SCAN_eV": 0.58, "to_add_for_a_free_energy_eV": {"for its H, against 0.05 bar of H₂": {"100 °C": 0.75}, "note": "Those two gases can't be in equilibrium together. In H₂, water sets a far lower potential for O, which wasn't calculated."}}, {"charge": "+1", "starting_structures": "2, of which 1 trapped their charge elsewhere in the film and 1 gave electrons to the conduction band", "no_form": "r²SCAN found none here, and the hybrids weren't tried."}, {"charge": "0", "starting_structures": "39", "hydrogen_is": "two H on metals", "hydrogen": [{"nearest_O_Å": 2.731, "its_metals": "Ga at 1.62 Å (3 O), Zn at 1.97 Å (3 O)", "other_H_Å": 2.845, "Bader_charge_e": -0.45}, {"nearest_O_Å": 2.815, "its_metals": "Zn at 1.53 Å (3 O)", "other_H_Å": 2.845, "Bader_charge_e": -0.34}], "from_the_chosen_site_Å": 1.11, "film's_change": {"furthest_move": "O by 1.06 Å", "move_over_0.5_Å": "3 O and 3 Zn", "bonds_broken": "2 Zn–O", "bonds_made": "4 Zn–O"}, "atoms_within_3.5_Å_xyz": "Zn 1.04 0.51 0.71; H -1.09 -0.41 0.82; H 1.09 0.41 -0.82; Zn -0.07 -2.07 1.10; O 1.77 -1.49 1.22; O 0.67 0.70 2.59; Ga -2.53 0.10 1.36; O 0.50 2.80 0.54; O -0.58 -2.84 -0.46; O -1.46 -0.90 -2.61; Zn -0.64 2.97 -0.95; Zn -0.43 2.34 2.36; Zn -2.80 0.34 -1.89; O -1.90 2.09 -2.04", "H's_wavenumbers_cm⁻¹": [1826, 1667, 749, 657, 610, 438], "formation_energy_eV": {"r²SCAN": 3.99, "HSE06": 4.0, "DD-PBE0": 4.04, "HISS": 4.23, "HSE06, relaxed": 4.01}, "a_lower_form_one_hop_away": {"hop": "from two H on metals to H₂", "barrier_in_r²SCAN_eV": 1.11, "formation_energy_eV": {"r²SCAN": 3.79, "HSE06": 3.77, "DD-PBE0": 3.85, "HISS": 4.15, "HSE06, relaxed": 3.77}}, "to_add_for_a_free_energy_eV": {"note": "Those two gases can't be in equilibrium together. In H₂, water sets a far lower potential for O, which wasn't calculated."}}], "level_(+2/0)_from_the_conduction_edge_eV": {"r²SCAN": 0.27, "HSE06": 0.04, "DD-PBE0": -0.47, "HISS": -0.33, "HSE06, relaxed": 0.02}, "that_level_with_the_lower_forms_one_hop_away_eV": {"r²SCAN": 0.17, "HSE06": -0.07, "DD-PBE0": -0.56, "HISS": -0.37, "HSE06, relaxed": -0.09}, "stable_charge_at_the_conduction_edge,_before_any_hop": {"r²SCAN": "+2", "HSE06": "+2", "DD-PBE0": "0", "HISS": "0", "HSE06, relaxed": "+2"}, "those_methods_agree_on_it": false, "notes": ["At charge 0, the film doesn't go back once the defect is undone, but in r²SCAN stays 0.07 eV over where it began.", "In HSE06 and relaxed HSE06, the other charge is the stable one after that hop."], "note_on_the_runs": "A run of rough relaxations has up to four, with the time of all and the steps of the longest.", "run_times": ["rough r²SCAN relaxations of a search, in our DFT code, 35 runs (156 to 157 atoms): 74 to 2,536 s each on 4 vCPUs (AMD EPYC, AMD EPYC 9755, Intel Xeon).", "relaxations with a learned potential, and not DFT, 2 runs (157 atoms): 4 s each on one shared H100.", "r²SCAN relaxation and single point, in our DFT code, 3 runs (156 to 157 atoms): 151 to 344 s each on 8 vCPUs (AMD EPYC, AMD EPYC 9755, Intel Xeon).", "single points in HSE06, DD-PBE0, HISS, with the search for lower states, in our DFT code, 2 runs (157 atoms): 36 s each on one H100.", "HSE06 relaxation and single point, in our DFT code, 2 runs (157 atoms): 26 to 33 s each on one H100.", "r²SCAN force constants by finite differences, in our DFT code, 3 runs (156 to 157 atoms): 503 to 937 s each on 8 vCPUs (AMD EPYC 9755, Intel Xeon).", "the molecule O₂ in each method, in our DFT code (2 atoms): 43 s on one H200.", "the molecule H₂ in each method, in our DFT code (2 atoms): 42 s on one H200.", "rough r²SCAN relaxations of a search, in our DFT code (156 atoms): 7 s on one H200.", "r²SCAN relaxation and single point, in our DFT code (156 atoms): 10 s on one H200.", "single points in HSE06, DD-PBE0, HISS, with the search for lower states, in our DFT code (156 atoms): 34 s on one H200.", "HSE06 relaxation and single point, in our DFT code (156 atoms): 20 s on one H200.", "single points in r²SCAN, HSE06, DD-PBE0, HISS, with the search for lower states, in our DFT code (156 atoms): 102 s on one H200.", "single points in HSE06, with the search for lower states, in our DFT code (156 atoms): 30 s on one H200."]}